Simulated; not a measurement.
{"series": "Ions by the loss of OtBu from Al(OtBu)X2, in the gas", "what_changes": "the ligand X", "about": "These values are gathered from the members' own records, and the series may have further members that aren't given here. A pair of members is compared in the methods that have both. The methods disagree on it if two put it in opposite orders, each by more than any stated margin, and it's otherwise too close to tell if one is within that margin. Signs are counted likewise. A percentage is null where the mean size is within the margin. Agreement between methods doesn't show that they're right.", "quantities": [{"quantity": "the threshold at 0 K of dissociative attachment, with the electron on what is lost, in eV", "methods_and_checks": ["A threshold is the least energy that an electron has to bring for the parts at rest, with no barrier or resonance calculated, and a negative one means that the step gives out energy. Single points in PySCF, in a triple-zeta basis with diffuse functions (quadruple zeta for CCSD(T)), on ωB97X-D3(BJ) structures, with a shared spin–orbit shift and, unless the value is vertical, zero-point energy. A member may never have been made. Each ion has the lowest form that any start reached. Other isomers weren't searched for, and may lie lower. Thresholds of attachment aren't checked against measurements."], "members": [{"member": "e⁻ + AlH2(OtBu) → AlH2 + OtBu⁻ (X = H)", "ωB97M-V": 3.28, "PBE0-D3(BJ)": 3.07, "r²SCAN-D4": 3.03, "B2GP-PLYP-D3(BJ)": 3.23, "CCSD(T)": 3.22}, {"member": "e⁻ + AlMe2(OtBu) → AlMe2 + OtBu⁻ (X = Me)", "ωB97M-V": 3.38, "PBE0-D3(BJ)": 3.15, "r²SCAN-D4": 3.1, "B2GP-PLYP-D3(BJ)": 3.3, "CCSD(T)": 3.3}, {"member": "e⁻ + AlCl2(OtBu) → AlCl2 + OtBu⁻ (X = Cl)", "ωB97M-V": 3.21, "PBE0-D3(BJ)": 3.01, "r²SCAN-D4": 2.95, "B2GP-PLYP-D3(BJ)": 3.17, "CCSD(T)": 3.17}], "agreement": {"margin": 0.05, "all methods": {"on_each_member's_sign": {"agree": 3, "disagree": 0}, "on_each_pair's_order": {"agree": 2, "disagree": 0, "too_close_to_tell": 1}}, "PBE0-D3(BJ) against ωB97M-V": {"on_each_member's_sign": {"agree": 3, "disagree": 0}, "on_each_pair's_order": {"agree": 3, "disagree": 0}, "mean_difference": -0.213, "mean_absolute_difference_as_percent_of_the_mean_size": 6.5, "mean_absolute_difference_in_changes_between_members_as_percent_of_their_mean_size": 17.6}, "r²SCAN-D4 against ωB97M-V": {"on_each_member's_sign": {"agree": 3, "disagree": 0}, "on_each_pair's_order": {"agree": 3, "disagree": 0}, "mean_difference": -0.263, "mean_absolute_difference_as_percent_of_the_mean_size": 8.0, "mean_absolute_difference_in_changes_between_members_as_percent_of_their_mean_size": 17.6}, "B2GP-PLYP-D3(BJ) against ωB97M-V": {"on_each_member's_sign": {"agree": 3, "disagree": 0}, "on_each_pair's_order": {"agree": 3, "disagree": 0}, "mean_difference": -0.0567, "mean_absolute_difference_as_percent_of_the_mean_size": 1.7, "mean_absolute_difference_in_changes_between_members_as_percent_of_their_mean_size": 23.5}, "CCSD(T) against ωB97M-V": {"on_each_member's_sign": {"agree": 3, "disagree": 0}, "on_each_pair's_order": {"agree": 2, "disagree": 0, "too_close_to_tell": 1}, "mean_difference": -0.06, "mean_absolute_difference_as_percent_of_the_mean_size": 1.8, "mean_absolute_difference_in_changes_between_members_as_percent_of_their_mean_size": 23.5}}}, {"quantity": "the threshold at 0 K of dissociative ionisation, in eV", "methods_and_checks": ["A threshold is the least energy that an electron has to bring for the parts at rest, with no barrier or resonance calculated, and a negative one means that the step gives out energy. Single points in PySCF, in a triple-zeta basis with diffuse functions (quadruple zeta for CCSD(T)), on ωB97X-D3(BJ) structures, with a shared spin–orbit shift and, unless the value is vertical, zero-point energy. A member may never have been made. Each ion has the lowest form that any start reached. Other isomers weren't searched for, and may lie lower. The check that follows covers only the members that are marked as within it. On 16 measured thresholds of dissociative ionisation (of halomethanes, three hydrides and three carbonyls), ωB97M-V is off by a mean of 0.25 eV (2.1%), which passes the limit of 3% that was set beforehand, as do its trends."], "members": [{"member": "e⁻ + AlH2(OtBu) → AlH2⁺ + OtBu + 2 e⁻ (X = H)", "ωB97M-V": 12.02, "PBE0-D3(BJ)": 11.95, "r²SCAN-D4": 12.02, "B2GP-PLYP-D3(BJ)": 12.12, "CCSD(T)": 12.2}, {"member": "e⁻ + AlMe2(OtBu) → AlMe2⁺ + OtBu + 2 e⁻ (X = Me)", "ωB97M-V": 11.15, "PBE0-D3(BJ)": 11.01, "r²SCAN-D4": 11.07, "B2GP-PLYP-D3(BJ)": 11.23, "CCSD(T)": 11.36}, {"member": "e⁻ + AlCl2(OtBu) → AlCl2⁺ + OtBu + 2 e⁻ (X = Cl)", "ωB97M-V": 12.72, "PBE0-D3(BJ)": 12.61, "r²SCAN-D4": 12.62, "B2GP-PLYP-D3(BJ)": 12.81, "CCSD(T)": 12.88}], "agreement": {"margin": 0.05, "all methods": {"on_each_member's_sign": {"agree": 3, "disagree": 0}, "on_each_pair's_order": {"agree": 3, "disagree": 0}}, "PBE0-D3(BJ) against ωB97M-V": {"on_each_member's_sign": {"agree": 3, "disagree": 0}, "on_each_pair's_order": {"agree": 3, "disagree": 0}, "mean_difference": -0.107, "mean_absolute_difference_as_percent_of_the_mean_size": 0.9, "mean_absolute_difference_in_changes_between_members_as_percent_of_their_mean_size": 4.5}, "r²SCAN-D4 against ωB97M-V": {"on_each_member's_sign": {"agree": 3, "disagree": 0}, "on_each_pair's_order": {"agree": 3, "disagree": 0}, "mean_difference": -0.06, "mean_absolute_difference_as_percent_of_the_mean_size": 0.5, "mean_absolute_difference_in_changes_between_members_as_percent_of_their_mean_size": 6.4}, "B2GP-PLYP-D3(BJ) against ωB97M-V": {"on_each_member's_sign": {"agree": 3, "disagree": 0}, "on_each_pair's_order": {"agree": 3, "disagree": 0}, "mean_difference": 0.09, "mean_absolute_difference_as_percent_of_the_mean_size": 0.8, "mean_absolute_difference_in_changes_between_members_as_percent_of_their_mean_size": 1.3}, "CCSD(T) against ωB97M-V": {"on_each_member's_sign": {"agree": 3, "disagree": 0}, "on_each_pair's_order": {"agree": 3, "disagree": 0}, "mean_difference": 0.183, "mean_absolute_difference_as_percent_of_the_mean_size": 1.5, "mean_absolute_difference_in_changes_between_members_as_percent_of_their_mean_size": 3.2}}}, {"quantity": "the threshold at 0 K of dissociative attachment, with the electron on what remains, in eV", "methods_and_checks": ["A threshold is the least energy that an electron has to bring for the parts at rest, with no barrier or resonance calculated, and a negative one means that the step gives out energy. Single points in PySCF, in a triple-zeta basis with diffuse functions (quadruple zeta for CCSD(T)), on ωB97X-D3(BJ) structures, with a shared spin–orbit shift and, unless the value is vertical, zero-point energy. A member may never have been made. Each ion has the lowest form that any start reached. Other isomers weren't searched for, and may lie lower. Thresholds of attachment aren't checked against measurements."], "members": [{"member": "e⁻ + AlH2(OtBu) → AlH2⁻ + OtBu (X = H)", "ωB97M-V": 3.95, "PBE0-D3(BJ)": 3.74, "r²SCAN-D4": 3.8, "B2GP-PLYP-D3(BJ)": 4.13, "CCSD(T)": 3.99}, {"member": "e⁻ + AlMe2(OtBu) → AlMe2⁻ + OtBu (X = Me)", "ωB97M-V": 4.23, "PBE0-D3(BJ)": 4.04, "r²SCAN-D4": 4.09, "B2GP-PLYP-D3(BJ)": 4.32, "CCSD(T)": 4.21}, {"member": "e⁻ + AlCl2(OtBu) → AlCl2⁻ + OtBu (X = Cl)", "ωB97M-V": 2.56, "PBE0-D3(BJ)": 2.45, "r²SCAN-D4": 2.58, "B2GP-PLYP-D3(BJ)": 2.75, "CCSD(T)": 2.71}], "agreement": {"margin": 0.05, "all methods": {"on_each_member's_sign": {"agree": 3, "disagree": 0}, "on_each_pair's_order": {"agree": 3, "disagree": 0}}, "PBE0-D3(BJ) against ωB97M-V": {"on_each_member's_sign": {"agree": 3, "disagree": 0}, "on_each_pair's_order": {"agree": 3, "disagree": 0}, "mean_difference": -0.17, "mean_absolute_difference_as_percent_of_the_mean_size": 4.7, "mean_absolute_difference_in_changes_between_members_as_percent_of_their_mean_size": 6.0}, "r²SCAN-D4 against ωB97M-V": {"on_each_member's_sign": {"agree": 3, "disagree": 0}, "on_each_pair's_order": {"agree": 3, "disagree": 0}, "mean_difference": -0.09, "mean_absolute_difference_as_percent_of_the_mean_size": 2.9, "mean_absolute_difference_in_changes_between_members_as_percent_of_their_mean_size": 10.2}, "B2GP-PLYP-D3(BJ) against ωB97M-V": {"on_each_member's_sign": {"agree": 3, "disagree": 0}, "on_each_pair's_order": {"agree": 3, "disagree": 0}, "mean_difference": 0.153, "mean_absolute_difference_as_percent_of_the_mean_size": 4.3, "mean_absolute_difference_in_changes_between_members_as_percent_of_their_mean_size": 6.0}, "CCSD(T) against ωB97M-V": {"on_each_member's_sign": {"agree": 3, "disagree": 0}, "on_each_pair's_order": {"agree": 3, "disagree": 0}, "mean_difference": 0.0567, "mean_absolute_difference_as_percent_of_the_mean_size": 2.0, "mean_absolute_difference_in_changes_between_members_as_percent_of_their_mean_size": 10.2}}}]}